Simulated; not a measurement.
{"material": "amorphous SiO₂/largely crystalline HfO₂ with an oxide layer of 50% Tm and 50% Zr", "family": "dipole layers between amorphous silica and largely crystalline hafnia", "design": {"dopant": "Tm", "codopant": "Zr", "share": 50}, "added_cations_1e14_per_cm2": {"Tm": 3.63, "Zr": 3.63}, "method": "Learned potentials made this structure. NEP89 quenched the two films, and PET-MAD relaxed them, and then, with every mass set to 25 u, melted the middle of the stack at 5000 K, held it at 3200 K for 4.5 ps, cooled it to 1400 K in 9 ps and then to 100 K, and relaxed it. r²SCAN in our DFT code at 500 eV (PAW, Γ point, dipole correction) then relaxed it for up to 12 steps, towards 0.12 eV/Å. Atoms tagged 0 stayed where the potentials put them, and those tagged 2 moved as one body. The undoped stacks' and crystalline oxides' values were calculated beforehand in our DFT code, with the same PAW files. A threshold shift is the vacuum step of a blank, which is the same stack with a layer of HfO₂, less this stack's. The learned potential is poor for open 4f shells, so it melted Lu in place of Tm, and only the DFT relaxation tells the two apart. There Tm is trivalent, with its 4f electrons held in the core, so their levels are left out of the gap.", "check_against_measurements": "This method missed its check: for six elements, differences between mean shifts were 0.32 V off, where 0.25 was allowed and predicting no change gives 0.44. That supports a large change's direction, and not its size. The other quantities are unchecked. No measured shift was compared for Tm. No measured shift was compared for Zr.", "limits": "There is no silicon channel, gate metal or fixed charge, and the layer was put at the interface by hand. The potentials have no explicit long-range electrostatics. PET-MAD's energies favour large dipoles more than r²SCAN's do, so it probably exaggerates differences between layers. The slab's free faces can set its gap. The melt's height is fixed by an assumed volume for each oxide, which the added thickness mostly repeats.", "note": "This is one small glass. Its step scatters from glass to glass by 0.6 to 1.2 V, depending on the layer, so only the mean of many is a prediction. A state's shares are as our DFT code divides it among the atoms, and another division would give other shares.", "caution": "Some of these results are doubtful; see the notes after them.", "zero_of_the_shifts": "The blank only adds HfO₂ to HfO₂, which should shift nothing, yet its vacuum step lies 0.26 ± 0.05 V from that of the stack with no layer, for an unknown cause. So the zero of these shifts is unsure by about that much, and those from the blank were mostly more negative than the measured ones. This layer's mean shift is negative from the blank and positive from the stack with no layer, so the calculation doesn't show which way it moves a threshold.", "threshold_shift_of_all_cells_V": {"mean": -0.135, "standard_error": 0.071, "cells": 128, "mean_from_the_stack_with_no_layer": 0.13}, "r2SCAN": {"vacuum_step_hafnia_less_silica_eV": -1.64, "slab_gap_eV": 3.966, "highest_filled_state_shares": {"O": 0.95, "Si": 0.01, "Hf": 0.03, "Tm": 0.01, "Zr": 0.01}, "lowest_empty_state_shares": {"O": 0.39, "Si": 0.0, "Hf": 0.61, "Tm": 0.0, "Zr": 0.0}, "threshold_shift_V": 0.301, "largest_force_left_eV_per_angstrom": 0.112, "dopants": {"Tm": {"effective_coordination_number": 6.14, "oxygen_bond_angstrom": 2.265, "share_of_its_oxygens_on_Si": 0.58, "share_of_its_oxygens_on_Hf": 0.38}, "Zr": {"effective_coordination_number": 5.02, "oxygen_bond_angstrom": 2.073, "share_of_its_oxygens_on_Si": 0.57, "share_of_its_oxygens_on_Hf": 0.43}}, "Si_O_Si_bridges": 39, "oxygens_on_one_Si": 19, "O_O_bonds": 0}, "structure_from_the_learned_potentials": {"cell_angstrom": [10.5, 10.5, 29.0], "elements": "O Si O O O O Si O O O Si O O O Si O O Si O Si O Si O O O Si O Si Si O Si Si O O O O Si O O O O O Si O O O O O Si Si Si Si O O O O O O O O Si O O Si Si Si O O Si O Si O Hf O O O Hf Hf Hf O O O Hf Hf O O O Hf Hf O O Hf O O O O Hf O O Hf Hf Hf O O O O O O Hf O Hf O O O O O Hf O Hf Hf O Hf O Hf O O O O O O Hf O Hf O O O O O Hf Hf O O O O O O Tm O O O Tm O O Zr Zr Zr O O Zr O O O Tm Tm O O", "tags": "1010111101100101101110101000101111011100001000010010101001000001011011002222222111221221121211111221122211222111212121212121212122112212121112111111111111111111111111", "positions_angstrom": [[5.764, 7.838, 14.31], [9.276, 6.598, 8.885], [1.449, 10.089, 10.508], [2.996, 5.014, 5.168], [7.111, 1.282, 11.318], [0.516, 5.926, 13.655], [0.168, 0.285, 11.305], [9.828, 9.115, 11.71], [1.563, 6.036, 6.899], [8.816, 6.768, 10.471], [6.334, 8.447, 12.94], [9.256, 2.443, 7.452], [2.486, 1.594, 8.892], [3.395, 3.12, 12.836], [8.118, 1.306, 7.341], [7.892, 7.829, 12.618], [7.206, 2.12, 16.734], [5.619, 5.34, 8.439], [3.6, 1.047, 11.098], [2.754, 0.318, 9.912], [7.58, 9.366, 10.369], [3.418, 9.474, 7.422], [5.269, 3.079, 10.989], [8.483, 7.932, 8.366], [4.608, 2.141, 15.788], [4.455, 5.193, 5.87], [5.246, 6.572, 5.508], [1.819, 4.564, 6.235], [3.706, 0.83, 16.23], [4.248, 5.209, 7.528], [3.753, 2.642, 11.321], [0.999, 3.279, 10.304], [10.066, 4.029, 18.497], [0.762, 1.913, 11.084], [0.328, 7.123, 8.831], [5.521, 7.77, 11.696], [8.557, 8.283, 11.146], [5.423, 5.385, 12.951], [0.644, 3.569, 8.739], [4.739, 2.2, 7.585], [10.146, 8.079, 6.457], [4.772, 8.794, 6.846], [1.162, 5.576, 15.125], [6.522, 4.073, 7.92], [7.016, 1.912, 6.307], [3.622, 9.763, 9.024], [6.17, 6.789, 7.966], [9.431, 0.639, 10.245], [5.922, 2.996, 6.828], [5.887, 7.631, 6.593], [7.836, 0.495, 10.138], [8.675, 8.676, 6.941], [8.766, 1.0, 14.584], [8.685, 10.321, 6.99], [0.23, 0.401, 12.982], [0.257, 4.085, 6.132], [2.465, 3.141, 6.756], [2.289, 4.446, 14.672], [2.119, 8.528, 7.275], [7.323, 1.287, 8.756], [10.026, 3.853, 7.585], [3.101, 0.407, 6.689], [5.366, 3.873, 5.568], [4.946, 6.218, 11.546], [0.922, 7.451, 7.338], [6.548, 2.656, 11.934], [5.884, 2.302, 13.381], [9.201, 5.213, 7.986], [3.302, 6.094, 16.684], [5.441, 5.576, 10.064], [3.167, 1.871, 7.437], [7.318, 8.254, 6.103], [9.732, 2.323, 22.303], [8.378, 9.327, 23.763], [3.127, 5.823, 23.773], [8.377, 5.822, 23.765], [9.745, 5.822, 22.296], [7.076, 4.07, 23.402], [9.745, 9.324, 22.294], [6.569, 6.839, 16.656], [4.466, 5.46, 15.748], [4.385, 5.913, 20.098], [1.83, 7.572, 23.403], [7.082, 7.573, 23.394], [7.107, 5.731, 20.035], [8.319, 0.587, 21.813], [5.928, 2.325, 23.831], [0.198, 2.024, 18.46], [8.306, 7.484, 19.733], [3.069, 4.065, 21.822], [7.552, 4.621, 17.843], [1.823, 0.575, 23.41], [4.092, 7.101, 17.757], [2.249, 0.906, 15.61], [1.469, 7.884, 18.436], [9.628, 5.894, 20.112], [3.037, 7.462, 19.641], [0.675, 2.323, 23.832], [5.598, 4.071, 22.018], [8.056, 0.585, 19.678], [3.21, 4.157, 19.58], [4.493, 5.823, 22.3], [0.349, 4.07, 22.02], [5.937, 5.828, 23.823], [7.581, 9.472, 15.914], [4.281, 2.288, 20.182], [3.081, 7.575, 21.819], [5.597, 0.577, 22.018], [4.481, 2.324, 22.31], [9.502, 2.182, 20.147], [3.007, 0.728, 19.673], [3.775, 9.342, 20.049], [5.938, 9.322, 23.824], [6.574, 7.941, 18.871], [5.608, 7.575, 22.006], [6.437, 4.037, 15.17], [7.076, 0.576, 23.402], [3.893, 1.056, 17.869], [4.492, 9.325, 22.302], [6.452, 6.012, 14.808], [3.119, 2.326, 23.791], [0.453, 5.919, 18.351], [8.32, 4.064, 21.814], [8.366, 4.114, 19.66], [0.686, 5.827, 23.827], [9.124, 9.315, 20.179], [3.126, 9.326, 23.774], [2.131, 6.776, 15.776], [0.349, 0.577, 22.019], [3.068, 0.587, 21.824], [5.802, 2.169, 18.074], [1.819, 5.749, 19.918], [1.824, 4.07, 23.409], [8.369, 2.325, 23.782], [10.493, 9.721, 15.748], [0.36, 7.574, 22.01], [3.357, 6.254, 11.613], [8.332, 7.575, 21.809], [0.039, 9.307, 17.665], [5.956, 5.852, 18.393], [6.8, 9.948, 13.279], [0.685, 9.32, 23.826], [1.895, 2.593, 19.391], [7.076, 2.463, 19.612], [8.365, 5.555, 14.432], [10.347, 2.354, 16.54], [2.102, 4.934, 12.468], [7.756, 3.733, 12.035], [6.456, 0.137, 18.525], [2.631, 3.602, 10.543], [8.628, 3.794, 16.068], [9.986, 3.29, 14.086], [9.34, 0.418, 18.164], [4.551, 3.695, 14.476], [9.322, 4.641, 12.887], [0.27, 1.372, 14.816], [0.057, 5.334, 16.299], [1.323, 0.177, 18.639], [6.17, 8.886, 17.003], [4.883, 4.048, 18.325], [0.318, 4.437, 11.287], [2.475, 5.05, 17.669], [9.038, 9.503, 13.995], [6.657, 0.935, 14.929], [9.505, 7.533, 18.05], [4.795, 10.125, 15.969]]}, "structure_after_r2SCAN": {"cell_angstrom": [10.5, 10.5, 29.0], "elements": "O Si O O O O Si O O O Si O O O Si O O Si O Si O Si O O O Si O Si Si O Si Si O O O O Si O O O O O Si O O O O O Si Si Si Si O O O O O O O O Si O O Si Si Si O O Si O Si O Hf O O O Hf Hf Hf O O O Hf Hf O O O Hf Hf O O Hf O O O O Hf O O Hf Hf Hf O O O O O O Hf O Hf O O O O O Hf O Hf Hf O Hf O Hf O O O O O O Hf O Hf O O O O O Hf Hf O O O O O O Tm O O O Tm O O Zr Zr Zr O O Zr O O O Tm Tm O O", "tags": "1010111101100101101110101000101111011100001000010010101001000001011011002222222111221221121211111221122211222111212121212121212122112212121112111111111111111111111111", "positions_angstrom": [[5.598, 8.075, 14.139], [9.276, 6.598, 8.885], [1.471, 10.055, 10.459], [2.996, 5.014, 5.168], [7.352, 1.48, 11.283], [0.509, 6.142, 13.321], [0.181, 0.247, 11.199], [9.794, 9.077, 11.616], [1.563, 6.036, 6.899], [8.782, 6.761, 10.476], [6.188, 8.666, 12.763], [9.256, 2.443, 7.452], [2.486, 1.594, 8.892], [3.446, 3.26, 12.683], [8.118, 1.306, 7.341], [7.74, 7.926, 12.559], [7.187, 2.335, 16.397], [5.619, 5.34, 8.439], [3.591, 1.068, 11.098], [2.771, 0.32, 9.906], [7.537, 9.43, 10.337], [3.418, 9.474, 7.422], [5.295, 3.047, 10.744], [8.483, 7.932, 8.366], [4.598, 2.383, 15.522], [4.455, 5.193, 5.87], [5.246, 6.572, 5.508], [1.819, 4.564, 6.235], [3.658, 1.056, 15.848], [4.248, 5.209, 7.528], [3.796, 2.674, 11.211], [1.028, 3.257, 10.257], [9.929, 4.24, 18.062], [0.753, 1.906, 11.033], [0.328, 7.123, 8.831], [5.437, 7.955, 11.5], [8.482, 8.31, 11.096], [5.296, 5.592, 12.764], [0.644, 3.569, 8.739], [4.739, 2.2, 7.585], [10.146, 8.079, 6.457], [4.772, 8.794, 6.846], [1.154, 5.844, 14.794], [6.522, 4.073, 7.92], [7.016, 1.912, 6.307], [3.622, 9.763, 9.024], [6.17, 6.789, 7.966], [9.491, 0.565, 10.09], [5.922, 2.996, 6.828], [5.887, 7.631, 6.593], [7.885, 0.538, 10.113], [8.675, 8.676, 6.941], [8.768, 1.136, 14.297], [8.685, 10.321, 6.99], [0.238, 0.344, 12.846], [0.257, 4.085, 6.132], [2.465, 3.141, 6.756], [2.287, 4.699, 14.402], [2.119, 8.528, 7.275], [7.323, 1.287, 8.756], [10.026, 3.853, 7.585], [3.101, 0.407, 6.689], [5.366, 3.873, 5.568], [4.872, 6.412, 11.358], [0.922, 7.451, 7.338], [6.614, 2.847, 11.711], [5.976, 2.606, 13.18], [9.201, 5.213, 7.986], [3.262, 6.423, 16.316], [5.46, 5.61, 10.033], [3.167, 1.871, 7.437], [7.318, 8.254, 6.103], [9.63, 2.528, 21.898], [8.275, 9.532, 23.358], [3.024, 6.028, 23.368], [8.274, 6.028, 23.36], [9.643, 6.027, 21.891], [6.973, 4.276, 22.997], [9.642, 9.53, 21.889], [6.606, 7.029, 16.327], [4.458, 5.743, 15.476], [4.302, 6.128, 19.689], [1.728, 7.778, 22.998], [6.98, 7.779, 22.989], [7.004, 5.934, 19.648], [8.216, 0.792, 21.408], [5.825, 2.53, 23.426], [0.116, 2.238, 18.096], [8.194, 7.675, 19.335], [2.966, 4.271, 21.417], [7.441, 4.802, 17.491], [1.72, 0.78, 23.005], [4.055, 7.454, 17.358], [2.218, 1.166, 15.2], [1.376, 8.092, 18.095], [9.529, 6.082, 19.736], [2.962, 7.674, 19.25], [0.572, 2.528, 23.427], [5.495, 4.276, 21.613], [7.946, 0.803, 19.272], [3.13, 4.372, 19.188], [4.39, 6.029, 21.895], [0.247, 4.276, 21.615], [5.835, 6.034, 23.418], [7.536, 9.631, 15.622], [4.193, 2.492, 19.792], [2.979, 7.781, 21.414], [5.494, 0.782, 21.613], [4.378, 2.53, 21.904], [9.412, 2.41, 19.768], [2.925, 0.932, 19.282], [3.693, 9.547, 19.674], [5.836, 9.527, 23.419], [6.471, 8.158, 18.5], [5.505, 7.78, 21.601], [6.421, 4.353, 14.961], [6.973, 0.781, 22.997], [3.794, 1.228, 17.491], [4.39, 9.53, 21.897], [6.506, 6.27, 14.478], [3.016, 2.531, 23.386], [0.372, 6.136, 18.01], [8.217, 4.27, 21.409], [8.263, 4.311, 19.274], [0.583, 6.032, 23.422], [9.068, 9.511, 19.735], [3.024, 9.532, 23.369], [2.112, 7.081, 15.372], [0.246, 0.783, 21.614], [2.965, 0.792, 21.419], [5.718, 2.374, 17.673], [1.726, 5.949, 19.574], [1.722, 4.276, 23.004], [8.267, 2.53, 23.377], [10.478, 9.86, 15.542], [0.257, 7.779, 21.605], [3.293, 6.468, 11.276], [8.23, 7.781, 21.404], [-0.085, 9.506, 17.435], [5.867, 6.04, 17.997], [6.662, 10.155, 13.005], [0.582, 9.526, 23.421], [1.828, 2.827, 18.959], [6.981, 2.662, 19.231], [8.407, 5.727, 14.169], [10.325, 2.559, 16.184], [2.139, 5.099, 12.205], [7.713, 4.035, 11.697], [6.344, 0.345, 18.14], [2.653, 3.611, 10.432], [8.618, 4.03, 15.782], [9.965, 3.462, 13.728], [9.231, 0.68, 17.783], [4.556, 3.982, 14.267], [9.315, 4.875, 12.57], [0.239, 1.634, 14.46], [0.057, 5.591, 15.959], [1.213, 0.39, 18.341], [6.046, 9.046, 16.616], [4.789, 4.241, 17.943], [0.345, 4.481, 11.129], [2.445, 5.402, 17.326], [9.072, 9.601, 13.88], [6.651, 1.122, 14.627], [9.412, 7.689, 17.686], [4.759, 10.376, 15.566]]}, "notes_on_the_results": {"known_limit": "Where our DFT code holds a lanthanide's 4f shell in the core, it uses pslibrary's PAW files with an added f projector. That projector was set by agreement with VASP, so a repeat in VASP isn't wholly independent. "}, "run_times": ["melt and quench of 2 cells with the learned potential PET-MAD, 64 runs (166 atoms): 2,627 to 6,850 s each on 4 vCPUs (AMD EPYC, Intel Xeon).", "r²SCAN relaxation in our DFT code, 128 runs (166 atoms): 137 to 1,995 s each on 16 vCPUs (AMD EPYC, Intel Xeon).", "HSE06 single point in our DFT code, 4 runs (166 atoms): 693 to 1,357 s each on 16 vCPUs (AMD EPYC, Intel Xeon)."]}